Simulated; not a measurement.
{"formula": "AcRuO4Br", "space_group": "C2/m", "property": "band gap", "method": {"name": "HSE06, without phonons or spin–orbit coupling", "program": "dft", "known_error": "In our one test on a magnet of a 4d or 5d metal HSE06's gap was about 2 eV wider than the measured one, and in 44 magnetic insulators of 3d metals it missed by 0.7 eV on average."}, "notes": ["Whether the gap is direct is judged in the zone of the magnetic cell, which is twice as large as the crystal's primitive cell and folds its bands.", "Spin–orbit coupling, which is left out, may change this gap.", "An atomic sphere holds only a third to three quarters of a 4d or 5d ion's spin.", "The remaining notes are on the crystal's structure and ground state.", "The magnetic orders were compared without spin–orbit coupling, which is strong on Ru, and can change which is lowest.", "r²SCAN can choose the wrong magnetic order, or give one to a crystal that really has none."], "values": {"band_gap_eV": 2.01, "gap_type": "indirect", "least_direct_gap_eV": 2.12, "band_gap_with_spin_orbit_eV": null, "sizes_of_the_largest_moments_within_atomic_spheres_μB": {"Ru": 0.79, "O": 0.19}}, "structure": {"cell": {"a": 10.996, "b": 7.609, "c": 7.252, "beta": 103.5}, "sites": [["Ac", "4i", 0.2307, 0, 0.1311], ["Ru", "4i", 0.3673, 0, 0.7328], ["Br", "4i", 0.0235, 0, 0.7528], ["O", "4i", 0.2894, 0, 0.4949], ["O", "4i", 0.4714, 0, 0.2338], ["O", "8j", 0.1844, 0.3271, 0.1331]], "relaxed_in": "r²SCAN", "starting_structure": "a calculated one from the Alexandria database"}, "ground_state": {"method": "r²SCAN", "program": "dft", "energy_above_hull_meV_per_atom": 56, "band_gap_eV": 1.03, "band_gap_with_spin_orbit_eV": 1.0, "magnetic_order": "antiferromagnetic"}, "notes_on_the_results": {"notes": ["HSE06 with spin–orbit coupling isn't set up here for magnets. The change that the coupling makes in r²SCAN would leave a gap of 1.99 eV, but what it does to this partly filled shell there needn't hold in HSE06."]}, "run_times": {"this_property": ["HSE06 single point with band energies (28 atoms, 8 k-points, bands at 1 k-point, spin-polarised): 53 s on 32 vCPUs (Intel Xeon)."]}}